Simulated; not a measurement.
{"formula": "Ni2MnSnO6", "space_group": "R3", "property": "surface energy and band edges", "of": {"face": "(1 0 -1 1)", "terminations": ["O, with Mn at 0.43 Å, O at 0.84 Å and Ni at 1.27 Å beneath it as cut", "O, with Ni at 0.42 Å, O at 0.73 Å and Sn at 1.27 Å beneath it as cut"]}, "method": {"name": "r²SCAN+U (U = 2.4 eV on Ni and 1.7 eV on Mn) on a slab, with HSE06 for the band edges that are marked so", "program": "dft"}, "notes": ["The cut breaks 12.3 Ni–O (2.01 to 2.11 Å), 8.2 Mn–O (1.90 to 1.96 Å) and 4.1 Sn–O (2.13 Å) bonds per nm², for the two new faces together.", "The slab's two sides differ, so its energy and stress are their means, and any pair of numbers is in the order of the terminations.", "With a U, the d or f electrons at a face may have several states, and no other was sought.", "The slab is bare and stoichiometric. A learned potential (PET-OMat) chose its cut and starting positions, from which r²SCAN+U relaxed it, with its middle held.", "The values leave out spin–orbit coupling.", "The remaining notes are on the crystal's structure and ground state.", "In our tests on oxides, the gap in r²SCAN with a U missed measured ones by 0.5 eV on average, and was about as often too wide as too narrow.", "r²SCAN+U can choose the wrong magnetic order, or give one to a crystal that really has none."], "caution": "Some of these results are doubtful; see the notes after them.", "values": {"mean_surface_energy_J_per_m2": null, "ionisation_energy_eV": null, "electron_affinity_eV": null}, "structure": {"cell": {"a": 5.086, "c": 13.675}, "sites": [["Ni", "3a", 0, 0, 0], ["Ni", "3a", 0, 0, 0.4973], ["Mn", "3a", 0, 0, 0.699], ["Sn", "3a", 0, 0, 0.204], ["O", "9b", 0.0331, 0.6931, 0.7674], ["O", "9b", 0.0436, 0.3721, 0.2722]], "relaxed_in": "r²SCAN+U (U = 2.4 eV on Ni and 1.7 eV on Mn)", "starting_structure": "a calculated one from the Alexandria database", "slab": {"atoms": 50, "thickness_A": 21.0, "surface_cell": {"a": 5.09, "b": 5.42, "gamma": 118.0}}}, "ground_state": {"method": "r²SCAN+U", "program": "dft", "energy_above_hull_meV_per_atom": 64, "magnetic_order": "ferrimagnetic"}, "notes_on_the_results": {"notes": ["Those differ slightly, which adds to the error of any difference between the runs, and can by itself fail a check.", "The slab, or the cell that it's set against, may not have kept the crystal's state of spins and orbitals, since the slab has under a quarter of that cell's gap. So its figures are unreliable, and none is given as a value."], "on_the_method": {"known_error": "None applies, since it gives no value."}}, "run_times": {"this_property": ["The learned potential PET-OMat, first guess at the structure, which DFT may not use (10 atoms): 10 s on 4 vCPUs (Intel Xeon).", "The learned potential PET-OMat, screening and relaxations of candidate slabs, 3 runs (at most 96 atoms): from 81 s (1 face) to 3.9 min (14 faces) on 16 vCPUs (AMD EPYC), summing to 6.6 min.", "r²SCAN+U single point, 19 runs (spin-polarised): from 23 s (30 atoms, 16 k-points, cell with vacuum) to 12 min (50 atoms, 110 k-points, cell with vacuum) on 16 vCPUs, summing to 53 min.", "r²SCAN+U single point, 4 runs (spin-polarised): from 51 s (10 atoms, 96 k-points) to 98 s (30 atoms, 16 k-points, cell with vacuum) on 4 vCPUs (Intel Xeon), summing to 4.3 min.", "r²SCAN+U relaxation in a fixed cell, 9 runs (spin-polarised, cell with vacuum): from 35 s (30 atoms, 16 k-points, 5 steps) to 3.5 min (50 atoms, 64 k-points, 5 steps) on 16 vCPUs, summing to 15 min.", "r²SCAN+U single point with band energies (50 atoms, 110 k-points, bands at 38 k-points, spin-polarised, cell with vacuum): 14 min on 16 vCPUs (Intel Xeon).", "r²SCAN+U single point with band energies (10 atoms, 4×4×4 k-mesh, bands at 1 k-point, spin-polarised): 20 s on 4 vCPUs (Intel Xeon).", "HSE06 single point with band energies (10 atoms, 4×4×4 k-mesh, bands at 3 k-points, spin-polarised): 32 s on 16 vCPUs (AMD EPYC).", "HSE06 single point, 4 runs (30 atoms, 16 k-points, spin-polarised, cell with vacuum): 2.6 to 16 min each on 16 vCPUs, summing to 25 min.", "r²SCAN+U relaxation in a fixed cell, 3 runs (spin-polarised, cell with vacuum): from 2.9 min (30 atoms, 16 k-points, 4 steps) to 12 min (50 atoms, 64 k-points, 5 steps) on 16 vCPUs, summing to 23 min.", "r²SCAN+U single point, 2 runs (121 k-points, spin-polarised, cell with vacuum): 7.8 min (30 atoms) and 36 min (50 atoms) on 16 vCPUs (Intel Xeon).", "r²SCAN+U single point (30 atoms, 16 k-points, spin-polarised, cell with vacuum): 6.5 min on 4 vCPUs (Intel Xeon).", "Together these used 49 vCPU-hours.", "These runs were for 4 cuts of its faces together."]}}